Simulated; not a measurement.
{"formula": "Sr2Ca3Bi4", "space_group": "P2_1/c", "property": "electric field gradients and quadrupole couplings", "method": {"name": "r²SCAN+rVV10", "program": "dft", "known_error": "In our tests on 74 crystals, 83 quadrupole couplings of various elements lay typically 10% from the measured ones, and within 25% four times in five, though small ones can be far off."}, "notes": ["The gradients are for atoms at rest. Vzz is the tensor's principal value of largest size. A coupling is the size of eQVzz/h, for the isotope's tabulated quadrupole moment Q (Stone, IAEA, INDC(NDS)-0833, 2021, and for Bi arXiv:2503.19488). A site's number counts its element's sites in the structure's order. The gradients are calculated with harder PAW data than usual, which can change the gradients at elements other than Bi by about a tenth.", "Spin–orbit coupling is left out, which can move the gradients at and beside Bi. In our tests it moved some heavy elements' by next to nothing, and Bi's in Bi₂Se₃ by over half.", "The remaining notes are on the crystal's structure and ground state.", "Without spin–orbit coupling, the gap in r²SCAN+rVV10 of a compound of Pb, Bi or Po can be far wider than the real one, as it is in PbTe and Bi₂Te₃."], "caution": "Some of these results are doubtful; see the notes after them.", "values": {"sites": {"Sr": {"Vzz_1e21_V_per_m2": 4.14, "asymmetry": 0.85, "isotope": "87Sr", "quadrupole_coupling_size_MHz": 30.5, "highest_NQR_line_MHz": 4.77}, "Ca1": {"Vzz_1e21_V_per_m2": -1.09, "asymmetry": 0.2, "isotope": "43Ca", "quadrupole_coupling_size_MHz": 1.07, "highest_NQR_line_MHz": 0.229}, "Ca2": {"Vzz_1e21_V_per_m2": -1.74, "asymmetry": 0.44, "isotope": "43Ca", "quadrupole_coupling_size_MHz": 1.72, "highest_NQR_line_MHz": 0.361}, "Bi1": {"Vzz_1e21_V_per_m2": 103, "asymmetry": 0.16, "Vzz_axis": "towards a neighbouring Bi", "isotope": "209Bi", "quadrupole_coupling_size_MHz": 1053, "highest_NQR_line_MHz": 175}, "Bi2": {"Vzz_1e21_V_per_m2": 13.0, "asymmetry": 0.6, "Vzz_axis": "at 84° to its shortest bond (to Ca)", "isotope": "209Bi", "quadrupole_coupling_size_MHz": 132, "highest_NQR_line_MHz": 21.4}}}, "structure": {"cell": {"a": 9.059, "b": 8.549, "c": 8.477, "beta": 113.03}, "sites": [["Sr", "4e", 0.3182, 0.1848, 0.4528], ["Ca", "2a", 0, 0, 0], ["Ca", "4e", 0.2765, 0.6497, 0.2803], ["Bi", "4e", 0.0033, 0.1284, 0.6275], ["Bi", "4e", 0.4015, 0.5413, 0.676]], "relaxed_in": "r²SCAN+rVV10", "starting_structure": "a calculated one from the Alexandria database"}, "ground_state": {"method": "r²SCAN+rVV10", "program": "dft", "energy_above_hull_meV_per_atom": 0, "magnetic_order": "none"}, "notes_on_the_results": {"notes": ["By Löwdin's projections, Bi1's p orbital along the axis of Vzz holds 0.95 electrons, and the two across it 1.45 each on average; Bi2's p orbital along the axis of Vzz holds 1.35 electrons, and the two across it 1.38 each on average. These counts move charge from anions to cations, so they compare only between sites with like neighbours, and to about 0.03 electron. In our tests such counts followed large changes of a gradient, but not always those of about 10%.", "Where the asymmetry is near 1, Vzz's sign and axis say little.", "The remaining notes are on the crystal's structure and ground state.", "Spin–orbit coupling takes the ground state's density of states at the Fermi level from 0.00 to 0.17 per eV per atom."]}, "run_times": {"this_property": ["r²SCAN+rVV10 single point with electric field gradients (18 atoms, 72 k-points, 800 eV cutoff): 41 s on 16 vCPUs (AMD EPYC).", "r²SCAN+rVV10 single point (18 atoms, 72 k-points): 22 s on 16 vCPUs (AMD EPYC).", "Together these used 17 vCPU-minutes."]}}